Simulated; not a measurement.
{"formula": "YNbO4", "space_group": "C2/c", "property": "point defect", "of": {"defect": "W on Nb's site"}, "method": {"name": "DD-RSH-CAM supercell at one k-point, with the atoms held where r²SCAN left them after a search in PBEsol, and corrected for its size", "program": "VASP 6.6.1, with our DFT code for the band gap and the permittivities, and pydefect 0.10.1 for the correction", "known_error": "Seventeen donors' levels were 0.19 eV from measured ones on average, but the six deeper than 0.1 eV were 0.4 off and the worst 1.7."}, "notes": ["Charges from +1 to −1 were calculated, in a supercell of 60 atoms whose images lie 9.8 Å apart. There, at one mean-value k-point, away from Γ, VASP relaxed nine defect structures with PBEsol, and then, with r²SCAN, the best at each charge that the defect held. A relaxation stops, often at its first step in the second functional, once it is predicted to gain under 4 meV more in the first or 8 meV in the second, and that gain is counted. One that runs out of steps may have up to 50 meV left. The size correction (after Kumagai and Oba) uses a static permittivity of 13 to 30 by axis.", "VASP then ran DD-RSH-CAM on three of the defect's structures and on the perfect cell, with the atoms held. Those are the states that were stable in r²SCAN or might become so, and the hybrid hasn't tested any other charge. The valence-band top is the perfect cell's highest level, moved by r²SCAN's step from its k-point to the true top, and the gap of 6.4 eV is DD-RSH-CAM's by our DFT code. DD-RSH-CAM's share of exact exchange falls from 100% at short range to 22% at long range, which is the inverse of the crystal's electronic permittivity, and is half way between at 0.3 Å. Where a band edge is made of d levels whose shell isn't full, DD-RSH-CAM's gap can be far too wide: by 1 to 3 eV in the monoxides from MnO to NiO (Liu et al., 2020, J. Phys.: Condens. Matter 32, 015502). In our tests it is 0.7 eV too wide in TiO₂, whose shell is empty, and in LiCoO₂, whose cobalt has no moment, it is 6.5 eV where HSE06 gives 4.2.", "Where W has a partly filled d or f shell, its levels are less sure, since its structures and spins are r²SCAN's, and a hybrid too can misplace such a shell.", "Each charge's spin was chosen in PBEsol, at a k-point that splits degenerate levels, so a higher one may be the true one. Only the nearest neighbours are listed, so longer bonds may be left out.", "The remaining notes are on the crystal's structure and ground state.", "In a wide-gap oxide of Ti, V, Nb, Ta, Mo or W, the gap in r²SCAN is typically 0 to 15% below the measured edge of absorption, by our tests."], "caution": "Some of these results are doubtful; see the notes after them.", "values": {"host_band_gap_eV": 6.39, "stable_charges": [1, 0, -1], "transition_levels": [{"charges": "+1/0", "above_valence_band_eV": 4.31, "below_conduction_band_eV": 2.08}, {"charges": "0/-1", "above_valence_band_eV": 5.16, "below_conduction_band_eV": 1.23}]}, "structure": {"cell": {"a": 7.084, "b": 10.985, "c": 5.093, "beta": 131.81}, "sites": [["Y", "4e", 0, 0.1285, 0.25], ["Nb", "4e", 0, 0.6081, 0.25], ["O", "8f", 0.1604, 0.2896, 0.6617], ["O", "8f", 0.2469, 0.4675, 0.2017]], "relaxed_in": "r²SCAN", "starting_structure": "a measured one from the Crystallography Open Database"}, "ground_state": {"method": "r²SCAN", "program": "our DFT code", "energy_above_hull_meV_per_atom": 0, "magnetic_order": "none"}, "notes_on_the_results": {"notes": ["As the Fermi level rises through the gap, the defect's charge goes from +1 to 0, then −1. (+1/0) lies 4.31 eV above the valence-band top and 2.08 eV below the conduction-band bottom. (0/−1) lies 5.16 eV above the valence-band top and 1.23 eV below the conduction-band bottom.", "Counting from the valence-band top, the study from r²SCAN's energies, in HSE06's gap of 5.2 eV, has (+1/0) at 3.98 eV; (0/−1) at 4.67 eV. That puts (+1/0) 1.26 eV and (0/−1) 0.57 eV below HSE06's conduction-band bottom.", "At a charge of +1, it has 4 O at 1.80 to 1.85 Å, where Nb had 4 O at 1.85 to 1.92 Å. At a charge of 0, with one unpaired electron and 88% of the atoms' spin on one W, it has 4 O at 1.88 Å, where Nb had 4 O at 1.85 to 1.92 Å. At a charge of −1, with two unpaired electrons and 88% of the atoms' spin on one W, it has 6 O at 1.95 to 2.36 Å, where Nb had 6 O at 1.85 to 2.47 Å.", "At a charge of −1, DD-RSH-CAM leaves a force of 0.8 eV/Å, net of any in the perfect cell, on an atom, so that state might gain up to some tenths of an eV by relaxing.", "In the study in r²SCAN, the last electron at a charge of −1 is bound hardly more deeply, if at all, than one that traps itself in the perfect crystal, which gains 0.65 eV with its self-interaction avoided. So it may belong or pass to the host, and that charge may not be stable."]}, "run_times": {"this_property": ["Our DFT code, r²SCAN DFPT permittivity and Born charges with their ground state (12 atoms, 75 k-points): 52 s on 16 vCPUs (Intel Xeon).", "Our DFT code, RPA@r²SCAN dielectric matrix at one q-point with its ground state (12 atoms, 4 k-points, 1,326 empty bands, 150 eV screening cutoff): 18 s on 16 vCPUs (AMD EPYC).", "Our DFT code, DD-RSH-CAM single point (12 atoms, 45 k-points): 20 s on 16 vCPUs (AMD EPYC).", "Our DFT code, DD-RSH-CAM's screened stand-in single point with band energies (12 atoms, 45 k-points, bands at 6 k-points): 43 s on 16 vCPUs (AMD EPYC).", "Our DFT code, r²SCAN single point (12 atoms, 75 k-points): 4 s on 4 vCPUs (Intel Xeon).", "Our DFT code, HSE06 single point with band energies (12 atoms, 45 k-points, bands at 6 k-points): 35 s on 16 vCPUs (Intel Xeon).", "Our DFT code, r²SCAN single point with band energies (12 atoms, 128 k-points, bands at 4 k-points): 9 s on 4 vCPUs (Intel Xeon).", "Our DFT code, r²SCAN DFPT Γ-point phonons, permittivity and Born charges with their ground state (12 atoms, 75 k-points): 2.4 min on 16 vCPUs (Intel Xeon).", "pydefect, finite-size charge corrections, 11 runs: 2 s each on 4 vCPUs, summing to 22 s.", "Its runs, timed or not, include those on the perfect crystal, and the semilocal search for the defect's structures."]}}